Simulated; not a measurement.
{"formula": "LuFe2Si2", "space_group": "I4/mmm", "property": "magnetic moments under pressure", "method": {"name": "r²SCAN, from cells of slightly less and more volume with the shape and atoms relaxed, at 0 K", "program": "dft", "known_error": "In our tests of r²SCAN on three strongly magnetic metals, the net moment's fall with pressure was within 12% of the measured one in two of them, but three times too small in YFe₂, and in 29 crystals whose d ln m/d ln V was 1 or more, another meta-GGA found no magnetic order in half, and typically differed by a factor of two in the rest."}, "notes": ["The remaining notes are on the crystal's structure and ground state.", "r²SCAN can give a metal moments that are too large, or that the real one lacks, and can choose the wrong order."], "caution": "The crystal's structure or ground state is in some doubt; see the notes after the results.", "values": {"log_moment_slope_with_log_volume": 0.77, "hydrostatic_bulk_modulus_GPa": 130}, "structure": {"cell": {"a": 3.788, "c": 10.427}, "sites": [["Lu", "2a", 0, 0, 0], ["Fe", "4d", 0, 0.5, 0.25], ["Si", "4e", 0, 0, 0.388]], "relaxed_in": "r²SCAN", "starting_structure": "a calculated one from the Materials Project"}, "ground_state": {"method": "r²SCAN", "program": "dft", "energy_above_hull_meV_per_atom": 0, "magnetic_order": "ferromagnetic"}, "notes_on_the_results": {"notes": ["With 2% less and more volume (steps of 0.02 in ln V), and the shape and atoms relaxed, in the same magnetic order, the pressure changes by +2.69 and −2.51 GPa, which is a bulk modulus of 130 GPa. Each 1% of volume changes a by 0.37% and c by 0.26%.", "The integral of the spin density's size, which is 1.16 μB per atom, changes by −1.61% when squeezed and by +1.47% when stretched, so d ln m/d ln V is 0.77. The net moment changes by −0.062 and +0.052 μB per formula unit.", "The remaining notes are on the crystal's structure and ground state.", "Learned potentials relaxed some other structures of this formula and put them higher, and DFT didn't calculate them, so one may still be lower."]}, "run_times": {"this_property": ["r²SCAN relaxation in a fixed cell, 5 runs (5 atoms, 1,200 k-points, spin-polarised): from 8 s (1 step) to 14 s (3 steps) on 16 vCPUs (AMD EPYC), summing to 59 s."]}}